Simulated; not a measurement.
{"formula": "Na2PuGeS4", "space_group": "P2/m", "property": "magnetic ground state among collinear orders", "method": {"name": "r²SCAN", "program": "dft", "known_error": "On compounds of Ce, Yb and the actinides in our tests, it told rightly whether a magnet has a net moment or is an antiferromagnet in 29 of 41, and gave moments to 30 of 43 that have no magnetic order."}, "notes": ["The moments are spins alone, and a site's is that within a sphere whose radius is about 0.4 of its atom's shortest bond.", "A label such as S2 counts that element's sites, in the structure's order.", "The values with spin–orbit coupling rest on a further run, with no atom moved and the spins started along c. All the others leave it out. A small change in an actinide's spin doesn't show that the coupling matters little.", "A partly filled 5f shell has several states in r²SCAN, and a calculation can end in one that is up to 0.1 eV per atom above the lowest, with another gap and another ranking of the magnetic orders.", "The moments on plutonium are the spins alone, without the orbital moment, which opposes the spin and is usually as large or larger. The real moments on plutonium, and their order, may be quite different, or they may vanish. With five 5f electrons plutonium's real moment is about 1 μB at most, and with six it is zero, so a larger spin here doesn't mean a larger real moment.", "r²SCAN puts the filled 5f levels of plutonium too high and the empty ones too low, so the real gap may be much wider than r²SCAN's."], "caution": "Some of these results are doubtful; see the notes after them.", "values": {"magnetic_order": "antiferromagnetic", "kind_of_order_is_decided_in_this_method": true, "net_moment_μB_per_formula_unit": 0.0, "site_moments_μB": {"Pu": [4.11, -4.11], "S2": [0.09, -0.09]}, "with_spin_orbit": {"sizes_of_spin_moments_μB": {"Pu": 3.87}}, "without_it_on_the_same_k_points": {"sizes_of_spin_moments_μB": {"Pu": 4.11}}, "list_of_orders": [{"order": "the ground state's order (spins opposed in all of the Pu–Pu pairs at 3.99 Å and half at 6.87 Å)", "energy_meV_per_magnetic_atom": -6.3}, {"order": "spins opposed in all of the Pu–Pu pairs at 3.99 Å and all at 6.87 Å", "energy_meV_per_magnetic_atom": -6.1}, {"order": "spins opposed in none of the Pu–Pu pairs at 3.99 Å and half at 6.87 Å", "energy_meV_per_magnetic_atom": -5.0}, {"order": "spins opposed in none of the Pu–Pu pairs at 3.99 Å and all at 6.87 Å", "energy_meV_per_magnetic_atom": -4.3}, {"order": "parallel spins", "energy_meV_per_magnetic_atom": 0}]}, "structure": {"cell": {"a": 6.868, "b": 3.979, "c": 6.879, "beta": 108.92}, "sites": [["Na", "1a", 0, 0, 0], ["Na", "1e", 0.5, 0.5, 0], ["Pu", "1f", 0, 0.5, 0.5], ["Ge", "1g", 0.5, 0, 0.5], ["S", "2m", 0.2421, 0, 0.7248], ["S", "2n", 0.2547, 0.5, 0.2797]], "relaxed_in": "r²SCAN", "starting_structure": "a calculated one from the Alexandria database"}, "ground_state": {"method": "r²SCAN", "program": "dft", "energy_above_hull_meV_per_atom": 101}, "notes_on_the_results": {"notes": ["A run with spin–orbit coupling can settle in several states, so it was started both afresh and from the saved density of a run without the coupling. The start from the density gives the values with the coupling, since it ended 27 meV per Pu atom below the fresh start, which had a gap of 0.40 eV. These starts can't rule out a still lower state. Each run that read the density was on the DFT code, and its time includes a repeat of the run that saved it.", "By their coarse meshes of k-points, the list's energies can be several meV off.", "Spins are opposed in all of the Pu–Pu pairs at 3.98 Å. The spins form alternating (110) layers, 3.4 Å apart.", "This is the lowest state found from eight collinear starts. The list's distances and energies, per Pu, are from rougher runs with fewer k-points, on the structure relaxed from parallel spins. With the two compared states relaxed and with the full k-points, this state lies 6.6 meV per Pu below parallel spins. The list leaves out further states, from −1.8 up."]}}